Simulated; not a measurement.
{"formula": "KI", "space_group": "Fm-3m", "property": "the electronic and static permittivities, Born charges and optical vibrations at Γ", "method": {"name": "the dielectric response, starting from the crystal as relaxed in BLYP", "program": "our DFT code", "run_in": "BLYP", "as_run": ["Our DFT code calculated the response to a field and the vibrations at Γ by perturbation theory in BLYP, for the relaxed crystal."], "by_quantity": ["birefringence: BLYP, of the electrons alone, at long wavelengths; in size", "refractive index: BLYP, of the electrons alone, at long wavelengths"], "in_general": "Perturbation theory gives the electronic permittivity and, except in most magnets, the Born charges. Where it can't take the ground state's functional, another stands in. Harmonic vibrations give the ions' part. Against measurements, r²SCAN's electronic permittivity was typically 5% off (HSE06's 2%), at worst 31% high or 66% low, and the top frequency 3%. Across 120 crystals, r²SCAN's static permittivity was typically 4% off below 20, and 21% above. Our DFT code gives the electrons' response and force constants. A repeat uses VASP. Our own scripts take slopes where runs give only forces or Berry phases, impose symmetry and sum rules, find the modes, and apply Gonze and Lee's formulas."}, "notes": ["Our DFT code calculated the response to a field and the vibrations at Γ by perturbation theory in BLYP, for the relaxed crystal."], "structure": {"cell": {"a": 7.331}, "sites": [["K", "4a", 0, 0, 0], ["I", "4b", 0.5, 0.5, 0.5]], "relaxed_in": "BLYP", "starting_structure": "a measured one from the Crystallography Open Database"}, "values": {"electronic_permittivity": 2.68, "static_permittivity": 6.5, "refractive_index": 1.638, "birefringence": 0, "lowest_optical_vibration_at_Γ_in_cm⁻¹": 77, "highest_vibration_at_Γ_without_the_longitudinal_shift_in_cm⁻¹": 77, "highest_vibration_at_Γ_with_the_longitudinal_shift_in_cm⁻¹": 120}, "notes_on_the_results": {"notes": ["Electronic permittivity ε∞, with the ions held: 2.68. Well below the gap and above the vibrations, the mean gives a refractive index of 1.638.", "Born charges in e, as means over directions: K +1.17, I −1.17.", "Static permittivity, with the ions free and the cell held: 6.47. The ions' part comes from the vibration at 77 cm⁻¹, whose kinetic energy is 76% K and 24% I.", "Optical vibrations at Γ, without the longitudinal shift, in cm⁻¹: 77* (×3). Those marked * are infrared-active. With the field that a long polar wave brings, the highest frequency in any direction is 120 cm⁻¹."]}, "run_times": {"this_calculation": ["Our DFT code, BLYP DFPT Γ-point phonons, permittivity and Born charges with their ground state (2 atoms, 5×5×5 k-mesh, 6×6×6 k-mesh for the field's response in a reduced basis): 28 s on 4 vCPUs (Intel Xeon)."]}}